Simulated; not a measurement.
{"formula": "RbAuI3", "space_group": "C2/m", "property": "phonon spectrum", "method": {"name": "harmonic phonons by finite displacements in r²SCAN+rVV10", "program": "The DFT code for the forces and phonopy 4.13 for the interpolation, with our own scripts for the force constants and sums", "known_error": "In our tests of r²SCAN on insulators without moments, the highest optical frequency at Γ, without any longitudinal shift, was typically 1.3% from the measured one (91 crystals) and the entropy at 298 K 1.2% (62), with nine in ten within about 6 and 4%, but one soft polar mode was 30% too low."}, "notes": ["The force constants are from frozen waves at 6 distinct wavevectors, on a superlattice that is at least 15 Å across.", "The LO–TO splitting is from Born charges and ε∞ found by perturbation theory with r²SCAN.", "The optical frequencies at Γ are without the shift of the longitudinal modes.", "The sums over the modes are given whether or not the crystal survives to each temperature, and leave out anharmonicity and thermal expansion.", "An instability between the calculated wavevectors could be missed, as could a weak one to a uniform strain.", "The Debye temperature is that of a Debye spectrum with the same mean frequency, and can lie far from the usual one, which rests on the sound waves.", "The dispersion's lines are in the reciprocal axes of the conventional cell, and run from Γ up to the wave that doubles the primitive cell. A point with * is interpolated, which is least sure for the lowest branches, and can make a real mode imaginary. At ζ = 0 the longitudinal modes have their shift for that direction.", "Wavevectors q are in the reciprocal axes of the conventional cell.", "The values leave out spin–orbit coupling."], "caution": "The crystal's structure or ground state is in some doubt; see the notes after the results.", "values": {"has_imaginary_modes": false, "highest_frequency_cm-1": 195, "optical_frequencies_at_gamma_cm-1": [24, 31, 35, 35, 37, 42, 43, 45, 46, 47, 48, 53, 55, 55, 57, 71, 73, 73, 83, 83, 92, 106, 127, 153, 177, 179, 192], "highest_longitudinal_frequency_at_gamma_cm-1": 195, "frequencies_at_zone_boundary_cm-1": {"q = (1, 0, 0)": [15, 19, 20, 32, 32, 33, 33, 39, 40, 40, 45, 45, 50, 51, 54, 56, 57, 67, 69, 72, 74, 81, 82, 90, 106, 134, 148, 177, 179, 192], "q = (1/2, 1/2, 1/2)": [16, 21, 21, 23, 30, 33, 37, 39, 39, 42, 47, 49, 50, 54, 55, 57, 58, 60, 70, 74, 75, 79, 84, 84, 113, 130, 148, 176, 178, 192], "q = (0, 0, 1/2)": [16, 23, 24, 26, 32, 32, 34, 35, 41, 41, 45, 46, 47, 49, 52, 54, 55, 55, 71, 76, 80, 81, 83, 89, 113, 141, 145, 176, 179, 192], "q = (1, 0, 1/2)": [17, 23, 28, 29, 30, 32, 33, 38, 40, 42, 43, 48, 50, 52, 54, 55, 55, 61, 71, 73, 76, 80, 82, 88, 113, 141, 145, 176, 179, 193], "q = (1/2, 1/2, 0)": [19, 22, 27, 31, 33, 36, 37, 38, 41, 43, 43, 47, 52, 52, 52, 56, 56, 60, 72, 73, 74, 79, 82, 84, 118, 137, 144, 175, 178, 193]}, "dispersion_cm-1": {"(ζ, 0, 0)": {"ζ = 0": [0, 0, 0, 24, 31, 35, 35, 37, 43, 45, 46, 46, 47, 48, 53, 55, 55, 59, 72, 73, 78, 83, 83, 92, 106, 127, 153, 177, 179, 195], "ζ = 1/2*": [12, 13, 23, 30, 32, 33, 35, 39, 39, 42, 43, 44, 49, 52, 53, 54, 55, 61, 71, 74, 76, 82, 82, 91, 106, 131, 151, 177, 179, 194], "ζ = 1": [15, 19, 20, 32, 32, 33, 33, 39, 40, 40, 45, 45, 50, 51, 54, 56, 57, 67, 69, 72, 74, 81, 82, 90, 106, 134, 148, 177, 179, 192]}, "(0, ζ, 0)": {"ζ = 0": [0, 0, 0, 24, 31, 35, 37, 41, 42, 43, 46, 47, 47, 48, 53, 55, 57, 57, 71, 73, 73, 83, 83, 92, 106, 127, 153, 177, 179, 192], "ζ = 1/2*": [18, 22, 23, 31, 33, 35, 38, 40, 42, 43, 45, 47, 51, 53, 53, 55, 57, 59, 71, 73, 74, 79, 82, 84, 119, 136, 145, 175, 177, 192], "ζ = 1": [15, 19, 20, 32, 32, 33, 33, 39, 40, 40, 45, 45, 50, 51, 54, 56, 57, 67, 69, 72, 74, 81, 82, 90, 106, 134, 148, 177, 179, 192]}, "(0, 0, ζ)": {"ζ = 0": [0, 0, 0, 24, 31, 35, 35, 37, 43, 43, 45, 47, 48, 51, 53, 55, 55, 58, 72, 73, 74, 83, 83, 92, 106, 127, 153, 177, 179, 192], "ζ = 1/4*": [11, 14, 19, 25, 31, 32, 34, 36, 41, 45, 45, 47, 48, 49, 54, 54, 55, 56, 72, 74, 77, 82, 83, 90, 110, 132, 151, 176, 179, 192], "ζ = 1/2": [16, 23, 24, 26, 32, 32, 34, 35, 41, 41, 45, 46, 47, 49, 52, 54, 55, 55, 71, 76, 80, 81, 83, 89, 113, 141, 145, 176, 179, 192]}}, "density_of_states": {"bin_width_cm-1": 10, "percent_of_modes": [0, 5, 8, 14, 15, 16, 1, 11, 8, 0, 1, 3, 0, 3, 3, 0, 0, 7, 0, 3]}, "mean_frequency_cm-1": 71, "mean_frequency_by_element_cm-1": {"Rb": 51, "Au": 84, "I": 74}, "debye_temperature_of_the_mean_frequency_K": 137, "widest_gap_cm-1": 22, "branch_groups": [{"branches": 24, "range_cm-1": [0, 93], "kinetic_energy_percent": {"I": 57, "Rb": 25, "Au": 18}}, {"branches": 1, "range_cm-1": [106, 119], "kinetic_energy_percent": {"I": 99}}, {"branches": 2, "range_cm-1": [127, 153], "kinetic_energy_percent": {"I": 99}}, {"branches": 2, "range_cm-1": [175, 179], "kinetic_energy_percent": {"Au": 52, "I": 48}}, {"branches": 1, "range_cm-1": [192, 195], "kinetic_energy_percent": {"Au": 52, "I": 48}}], "zero_point_energy_meV_per_atom": 13.2, "vibrational_free_energy_meV_per_atom": {"50 K": 10, "100 K": -3, "200 K": -44, "298 K": -98, "600 K": -306, "1000 K": -642}, "vibrational_entropy_J_per_K_mol_atoms": {"50 K": 16.8, "100 K": 30.9, "200 K": 47.2, "298 K": 56.9, "600 K": 74.2, "1000 K": 86.9}, "isochoric_heat_capacity_J_per_K_mol_atoms": {"50 K": 17.8, "100 K": 22.3, "200 K": 24.2, "298 K": 24.6, "600 K": 24.9, "1000 K": 24.9}, "isochoric_specific_heat_at_298_K_J_per_g_K": 0.185, "mean_on_site_force_constant_N_per_m": {"Rb": 15, "Au": 125, "I": 58}, "rms_displacement_along_one_axis_at_298_K_Å": {"Rb": 0.235, "Au": 0.158, "I": 0.194}, "rms_displacement_along_one_axis_at_0_K_Å": {"Rb": 0.067, "Au": 0.042, "I": 0.053}, "rms_displacement_by_axis_at_298_K_Å": {"Rb": {"a": 0.207, "b": 0.249, "c": 0.225}, "Au": {"a": 0.152, "b": 0.161, "c": 0.16}, "I": {"a": 0.184, "b": 0.19, "c": 0.195}}}, "structure": {"cell": {"a": 13.411, "b": 7.923, "c": 8.559, "beta": 119.11}, "sites": [["Rb", "4i", 0.2265, 0, 0.7223], ["Au", "2a", 0, 0, 0], ["Au", "2d", 0, 0.5, 0.5], ["I", "4i", 0.2221, 0, 0.1485], ["I", "8j", 0.0355, 0.2625, 0.3094]], "relaxed_in": "r²SCAN+rVV10", "starting_structure": "a measured one from the Crystallography Open Database"}, "ground_state": {"method": "r²SCAN+rVV10", "program": "dft", "energy_above_hull_meV_per_atom": 0, "magnetic_order": "none"}, "notes_on_the_results": {"notes": ["The zone's boundary is listed only where a wave doubles the cell. The softest mode there has 56% of its kinetic energy on I, 30% on Au and 14% on Rb, and moves the atoms mostly along c.", "The remaining notes are on the crystal's structure and ground state.", "In our tests on compounds of Rh, Ir, Pd, Pt or Au with oxygen or a halogen, so narrow a gap in r²SCAN+rVV10 was typically 45 to 65% narrower than HSE06's, which may itself be too wide."]}, "run_times": {"this_property": ["r²SCAN+rVV10 single point, 85 runs: from 17 s (10 atoms, 192 k-points) to 77 s (20 atoms, 96 k-points) on 16 vCPUs (AMD EPYC), summing to 74 min.", "r²SCAN DFPT permittivity and Born charges with their ground state (10 atoms, 100 k-points, 288-point k-mesh for the density and further k-points of its own for the field's response): 4.2 min on 16 vCPUs (AMD EPYC).", "phonopy, phonon spectrum and thermal properties from given force constants (10 atoms): 3 s on 4 vCPUs (AMD EPYC).", "phonopy, phonon density of states from given force constants (10 atoms): 2 s on 4 vCPUs (AMD EPYC).", "phonopy, phonon dispersion from given force constants (10 atoms): 2 s on 4 vCPUs (AMD EPYC).", "Together these used 21 vCPU-hours."]}}